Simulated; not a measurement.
{"formula": "C5H6AgN3O3", "space_group": "P1", "property": "relaxed structure and formation energy", "method": {"name": "r²SCAN+rVV10", "program": "dft", "known_error": "On molecular and organic crystals with hydrogen in our tests, none with a Hubbard U, it put 14 formation energies 0.1 eV per atom below their measured enthalpies, and made volumes 5% too small, on average. Its competing phases and elements may have used any of our builds. Put on one zero, their energies agreed within 0.13 meV per atom in nine of ten, but about one magnetic run in fifty ended in another state."}, "notes": ["The hull is built from a list of measured and predicted phases of these elements, in the same method. Most of those were relaxed by a learned potential and then loosely by DFT, which in a few left the potential's cell as it was.", "In our tests the cohesive energies of 22 transition metals missed by 0.4 eV per atom on average, and a compound carries its elements' errors in proportion.", "The formation energy leaves out zero-point energy, which matters with so much hydrogen, and in our tests those of compounds rich in N–H bonds lay 0.06 to 0.19 eV per atom below their measured enthalpies.", "An organic compound can lie far above the hull and still keep, since its bonds change only over high barriers.", "The groups are judged by their atoms' distances, and leave out bonds to metals.", "A label such as Ag1 counts that element's sites, in the structure's order.", "The formation energy is relative to fcc Ag, graphite, O₂ molecules, N₂ molecules and H₂ molecules.", "Our list of phases has no other structure of this formula, so none was compared.", "r²SCAN+rVV10 puts Cu's and Ag's filled d levels too high, so such a compound's gap is typically 0.6 to 1.1 eV too narrow, and can close."], "structure": {"cell": {"a": 7.234, "b": 10.241, "c": 10.851, "alpha": 69.73, "beta": 72.23, "gamma": 90.59}, "sites": [["Ag", "1a", -0.0131, 0.0073, 0.0143], ["Ag", "1a", 0.0942, 0.4891, 0.9507], ["Ag", "1a", 0.3888, 0.514, 0.4822], ["Ag", "1a", 0.5578, 0.4804, 0.9228], ["C", "1a", 0.0045, 0.7045, 0.693], ["C", "1a", 0.1315, 0.3622, 0.3688], ["C", "1a", 0.1318, 0.4333, 0.2335], ["C", "1a", 0.1657, 0.2218, 0.4053], ["C", "1a", 0.1821, 0.2355, 0.1773], ["C", "1a", 0.1908, 0.1586, 0.3084], ["C", "1a", 0.3739, 0.8973, 0.8454], ["C", "1a", 0.3922, 0.9536, 0.7044], ["C", "1a", 0.409, 0.7589, 0.8994], ["C", "1a", 0.4467, 0.8709, 0.6251], ["C", "1a", 0.4847, 0.735, 0.6859], ["C", "1a", 0.6481, 0.4255, 0.1921], ["C", "1a", 0.6559, 0.2227, 0.1439], ["C", "1a", 0.6734, 0.3565, 0.3204], ["C", "1a", 0.68, 0.1463, 0.2701], ["C", "1a", 0.688, 0.2132, 0.3599], ["C", "1a", 0.8547, 0.8838, 0.8252], ["C", "1a", 0.886, 0.924, 0.6832], ["C", "1a", 0.9048, 0.7541, 0.8935], ["C", "1a", 0.9604, 0.8327, 0.6171], ["O", "1a", 0.0492, 0.2619, 0.9075], ["O", "1a", 0.1871, 0.2291, 0.7138], ["O", "1a", 0.2449, 0.4309, 0.7299], ["O", "1a", 0.4505, 0.7675, 0.3777], ["O", "1a", 0.3995, 0.6954, 0.223], ["O", "1a", 0.4835, 0.9174, 0.1711], ["O", "1a", 0.5249, 0.2556, 0.8671], ["O", "1a", 0.7059, 0.2262, 0.6801], ["O", "1a", 0.7375, 0.427, 0.7031], ["O", "1a", 0.9183, 0.6917, 0.4063], ["O", "1a", 0.88, 0.7215, 0.2079], ["O", "1a", 0.9723, 0.9012, 0.2488], ["N", "1a", 0.0993, 0.4308, 0.4628], ["N", "1a", 0.1546, 0.371, 0.1408], ["N", "1a", 0.1609, 0.3058, 0.7825], ["N", "1a", 0.3209, 0.9749, 0.9317], ["N", "1a", 0.4442, 0.7932, 0.2571], ["N", "1a", 0.4651, 0.6803, 0.8212], ["N", "1a", 0.6397, 0.3603, 0.1059], ["N", "1a", 0.6561, 0.3038, 0.7498], ["N", "1a", 0.6797, 0.4326, 0.4048], ["N", "1a", 0.7803, 0.9704, 0.8998], ["N", "1a", 0.9236, 0.7709, 0.2882], ["N", "1a", 0.9785, 0.6667, 0.8292], ["H", "1a", 0.0221, 0.3664, 0.5613], ["H", "1a", 0.0626, 0.6302, 0.6451], ["H", "1a", 0.034, 0.5194, 0.4355], ["H", "1a", 0.1084, 0.5428, 0.2004], ["H", "1a", 0.1714, 0.1649, 0.5087], ["H", "1a", 0.1989, 0.1895, 0.099], ["H", "1a", 0.2181, 0.0502, 0.3322], ["H", "1a", 0.3534, 0.933, 0.0215], ["H", "1a", 0.3649, 0.0608, 0.6596], ["H", "1a", 0.383, 0.0773, 0.8834], ["H", "1a", 0.3961, 0.7116, 1.0085], ["H", "1a", 0.4602, 0.9097, 0.516], ["H", "1a", 0.5331, 0.6686, 0.6262], ["H", "1a", 0.63, 0.536, 0.1604], ["H", "1a", 0.6454, 0.1736, 0.0722], ["H", "1a", 0.7221, 0.3776, 0.4873], ["H", "1a", 0.6665, 0.9217, 0.9897], ["H", "1a", 0.6923, 0.0354, 0.2961], ["H", "1a", 0.7072, 0.1564, 0.4592], ["H", "1a", 0.7619, 0.5289, 0.3496], ["H", "1a", 0.7408, 0.0587, 0.8396], ["H", "1a", 0.8481, 0.0243, 0.6273], ["H", "1a", 0.8876, 0.7217, 1.0031], ["H", "1a", 0.9805, 0.8575, 0.508]], "relaxed_in": "r²SCAN+rVV10", "before_relaxation": {"source": "a measured one from the Crystallography Open Database", "space_group": "P1", "cell": {"a": 7.527, "b": 10.424, "c": 11.024, "alpha": 68.99, "beta": 71.03, "gamma": 89.92}, "sites": [["Ag", "1a", 0, 0, 0], ["Ag", "1a", 0.0934, 0.4807, 0.9449], ["Ag", "1a", 0.3776, 0.5163, 0.4695], ["Ag", "1a", 0.5702, 0.4746, 0.9192], ["C", "1a", 0, 0.7006, 0.6935], ["C", "1a", 0.1286, 0.3667, 0.3618], ["C", "1a", 0.1299, 0.4349, 0.2262], ["C", "1a", 0.1627, 0.2279, 0.4027], ["C", "1a", 0.1847, 0.237, 0.1765], ["C", "1a", 0.1908, 0.1631, 0.309], ["C", "1a", 0.3768, 0.8872, 0.8432], ["C", "1a", 0.3912, 0.9418, 0.7032], ["C", "1a", 0.4133, 0.7511, 0.8983], ["C", "1a", 0.4449, 0.8588, 0.6256], ["C", "1a", 0.4847, 0.7251, 0.6877], ["C", "1a", 0.6453, 0.4273, 0.1924], ["C", "1a", 0.6626, 0.2262, 0.1478], ["C", "1a", 0.6692, 0.3611, 0.32], ["C", "1a", 0.6854, 0.1523, 0.2738], ["C", "1a", 0.6885, 0.22, 0.3617], ["C", "1a", 0.8548, 0.8737, 0.8281], ["C", "1a", 0.8814, 0.9152, 0.6879], ["C", "1a", 0.9064, 0.746, 0.8944], ["C", "1a", 0.9539, 0.8272, 0.6197], ["O", "1a", 0.0658, 0.2547, 0.9045], ["O", "1a", 0.1956, 0.2295, 0.7079], ["O", "1a", 0.2438, 0.428, 0.7242], ["O", "1a", 0.4116, 0.7695, 0.3789], ["O", "1a", 0.4342, 0.7154, 0.2038], ["O", "1a", 0.4633, 0.931, 0.1749], ["O", "1a", 0.5358, 0.2473, 0.87], ["O", "1a", 0.7061, 0.2217, 0.6804], ["O", "1a", 0.7425, 0.4155, 0.7075], ["O", "1a", 0.8973, 0.6938, 0.4048], ["O", "1a", 0.9028, 0.7262, 0.1987], ["O", "1a", 0.953, 0.9025, 0.2484], ["N", "1a", 0.0977, 0.4398, 0.4525], ["N", "1a", 0.1554, 0.3706, 0.1359], ["N", "1a", 0.169, 0.303, 0.7778], ["N", "1a", 0.3233, 0.9669, 0.9274], ["N", "1a", 0.4359, 0.8058, 0.2532], ["N", "1a", 0.468, 0.6716, 0.8222], ["N", "1a", 0.6433, 0.3616, 0.1069], ["N", "1a", 0.6613, 0.295, 0.7527], ["N", "1a", 0.6662, 0.4392, 0.4043], ["N", "1a", 0.7825, 0.9584, 0.9059], ["N", "1a", 0.9187, 0.7748, 0.2843], ["N", "1a", 0.9776, 0.6604, 0.8288], ["H", "1a", 0.0416, 0.3914, 0.5323], ["H", "1a", 0.0491, 0.6403, 0.6468], ["H", "1a", 0.0636, 0.5164, 0.4223], ["H", "1a", 0.1122, 0.53, 0.1967], ["H", "1a", 0.1665, 0.1793, 0.4929], ["H", "1a", 0.2018, 0.1912, 0.1137], ["H", "1a", 0.2141, 0.0692, 0.3346], ["H", "1a", 0.3286, 0.9274, 0.0083], ["H", "1a", 0.3648, 0.0334, 0.6623], ["H", "1a", 0.3726, 0.0514, 0.8823], ["H", "1a", 0.399, 0.7124, 0.9937], ["H", "1a", 0.4542, 0.893, 0.5312], ["H", "1a", 0.5249, 0.6703, 0.6335], ["H", "1a", 0.6298, 0.5228, 0.1645], ["H", "1a", 0.6606, 0.179, 0.0887], ["H", "1a", 0.6936, 0.3874, 0.4723], ["H", "1a", 0.6936, 0.9244, 0.9813], ["H", "1a", 0.6987, 0.0565, 0.2996], ["H", "1a", 0.7035, 0.1713, 0.4482], ["H", "1a", 0.7386, 0.5144, 0.3543], ["H", "1a", 0.7696, 0.0354, 0.8523], ["H", "1a", 0.8503, 0.0026, 0.6394], ["H", "1a", 0.8909, 0.7182, 0.9896], ["H", "1a", 0.9717, 0.8531, 0.5242]]}}, "values": {"formation_energy_eV_per_atom": -0.149, "energy_above_hull_meV_per_atom": 424, "cohesive_energy_eV_per_atom": 4.52, "band_gap_eV": 2.66, "gap_is_direct": false, "least_direct_gap_eV": 2.69, "density_g_per_cm3": 2.46, "volume_Å3_per_atom": 9.89, "magnetic_order": "none", "covalent_groups_of_non_metals_per_formula_unit": {"C5H6N2": 1, "NO3": 1}, "dimensions_of_bonding": 2, "is_polar": true, "nearest_neighbours_Å": {"N–H": 1.01, "C–H": 1.08, "O–N": 1.24, "C–N": 1.34, "C–C": 1.38, "Ag–N": 2.18}, "neighbours": {"Ag1 and Ag3": "2 N at 2.30 to 2.38 Å and 3 O (2 at 2.36 to 2.43 and 1 at 2.76 to 2.88 Å) [1 more N at 2.97 to 3.01 Å]", "Ag2": "4 N (2 at 2.18 to 2.19 and 2 at 2.95 to 2.99 Å, the nearest two 151° apart) and 2 O at 2.56 and 2.59 Å [1 more N at 3.22 Å]", "Ag4": "4 N (2 at 2.18 to 2.20 and 2 at 2.98 to 3.04 Å, the nearest two 143° apart) and 2 O at 2.59 and 2.60 Å [1 more N at 3.25 Å]", "C1, C3, C5, C9, C11, C12, C13 and C19": "1 H at 1.08 to 1.09 Å, 1 N at 1.34 Å and 1 C at 1.39 to 1.40 Å (N–C–C 121 to 123°)", "C2, C7, C14 and C17": "2 C at 1.39 to 1.40 Å and 1 N at 1.39 to 1.41 Å", "C4, C6, C8, C10, C15, C16, C18 and C20": "1 H at 1.08 Å and 2 C at 1.38 to 1.40 Å (C–C–C 119 to 120°)", "O1 and O3": "1 N at 1.26 Å and 2 Ag at 2.39 to 2.59 Å", "O2, O6, O8 and O10": "1 N at 1.24 to 1.26 Å", "O4, O7, O9 and O12": "1 N at 1.25 to 1.26 Å and 1 Ag at 2.36 to 2.60 Å (N–O–Ag 95 to 109°)", "O5 and O11": "1 N at 1.25 to 1.26 Å and 1 Ag at 2.76 to 2.88 Å (N–O–Ag 84 to 87°)", "N1, N4, N9 and N10": "2 H at 1.01 to 1.02 Å (108 to 111° apart), 1 C at 1.39 to 1.41 Å and 1 Ag at 2.30 to 2.38 Å (C–N–Ag 111 to 119°)", "N2 and N6": "2 C at 1.34 Å (119° apart) and 2 Ag (1 at 2.18 and 1 at 2.95 to 3.04 Å)", "N3, N5, N8 and N11": "3 O at 1.24 to 1.26 Å", "N7 and N12": "2 C at 1.34 Å (119° apart) and 1 Ag at 2.19 to 2.20 Å", "H1": "1 N at 1.01 Å, facing 1 O at 2.40 Å (N–H···O 123°)", "H2, H4, H5, H6, H7, H9, H11, H12, H13, H14, H15, H18, H19, H22, H23 and H24": "1 C at 1.08 to 1.09 Å", "H3 and H17": "1 N at 1.02 Å, facing 1 O at 1.93 to 1.99 Å (N–H···O 151 to 172°)", "H8, H10, H16, H20 and H21": "1 N at 1.02 Å, facing 1 O at 2.01 to 2.10 Å (N–H···O 155 to 166°)"}, "shortest_distances_of_other_pairs_Å": {"Ag–C": 3.01, "Ag–Ag": 3.28}, "lowest_mixture_of_other_formulas": [{"formula": "NH4HCO3", "space_group": "Pccn", "share_of_atoms": 0.417, "formation_energy_eV_per_atom": -0.965, "structure_is_from": "the Materials Project"}, {"formula": "NH4CH2O2N", "space_group": "Ibam", "share_of_atoms": 0.229, "formation_energy_eV_per_atom": -0.731, "structure_is_from": "the Materials Project"}, {"formula": "C", "share_of_atoms": 0.215}, {"formula": "N2", "space_group": "P4_2/mnm", "share_of_atoms": 0.083, "formation_energy_eV_per_atom": -0.047, "structure_is_from": "the Materials Project"}, {"formula": "Ag", "share_of_atoms": 0.056}], "energy_above_that_mixture_meV_per_atom": 424}, "measured": ["Measured at 173 K: a = 7.527 Å, b = 10.424 Å, c = 11.024 Å, α = 68.99°, β = 71.03° and γ = 89.92° (Abu-Youssef et al., Dalton transactions, 2006; COD 7007053). The relaxed volume is 6.0% smaller. In the measured cell, the relaxed fractional coordinates put the farthest atom 0.34 Å from its measured place.", "Measured: volume 10.51 Å³/atom (173 K, diffraction)."], "notes_on_the_results": {"notes": ["DFT reaches this structure both by itself and after a learned potential has taken the relaxation's first steps. No distortion of lower symmetry was looked for, except any that an order of spins or orbitals brings, so the crystal may be unstable against one.", "Its volume ends 6% smaller than in the measured structure from which it began. The calculation leaves out thermal and zero-point expansion.", "Through their 3 O, Ag1 and Ag3 each share an edge with 1 N, and corners with 1 Ag (Ag–O–Ag 145 to 148°) and 1 N. Through its 2 O, Ag2 shares an edge with 1 N, and corners with 2 Ag (Ag–O–Ag 145 to 148°). Through its 2 O, Ag4 shares an edge with 1 N. Through its 3 O, N3 shares an edge with 1 Ag, and corners with 2 Ag. Through their 3 O, N5, N8 and N11 each share an edge with 1 Ag. That count leaves out C.", "The strongest bonds, judged by their lengths, form layers, and the shortest contact between those is O–H at 1.99 Å. Between atoms other than H it is O–N at 2.93 Å.", "No moments survive from a start with parallel spins.", "The band gap is indirect, from Γ to the zone-boundary point k = (0, 0.5, 0). The least direct gap lies at the zone-boundary point k = (0, 0.5, 0). Here k is in the reciprocal axes of the conventional cell."]}, "run_times": {"relaxation_and_ground_state": ["The learned potential PET-MAD, first guess at the structure, which DFT may not use (72 atoms): 76 s on 4 vCPUs (AMD EPYC).", "r²SCAN+rVV10 single point, 2 runs (72 atoms, 12 k-points, spin-polarised): 29 to 38 s each on 16 vCPUs.", "r²SCAN+rVV10 relaxation, 4 runs (72 atoms): from 21 s (16 k-points, 2 steps) to 86 s (12 k-points, 13 steps) on 16 vCPUs, summing to 3.9 min.", "r²SCAN+rVV10 single point with band energies, 2 runs (72 atoms, 16 k-points): 39 s (bands at 16 k-points) and 81 s (bands at 65 k-points) on 16 vCPUs (AMD EPYC).", "Together these used 2.0 vCPU-hours."]}}